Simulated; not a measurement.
{"formula": "HfAs2", "space_group": "Pnma", "property": "plasma frequency and Fermi velocity", "method": {"name": "r²SCAN", "program": "The DFT code and BoltzTraP2 26.3.1", "known_error": "In our tests on 28 metals, its plasma frequencies missed the measured ones by 13% in the median and were mostly too high, most of all in the magnets Fe and FeSn, at 1.7 and 2.6 times the measured."}, "notes": ["BoltzTraP2 interpolated the bands from 1079 irreducible k-points. The sums over the Fermi surface are at 300 K, without spin–orbit coupling. The plasma frequency is Drude's, unscreened. All electrons are taken to have one mean free path λ, which isn't calculated. Correlations that make electrons heavier are left out."], "caution": "The crystal's structure or ground state is in some doubt; see the notes after the results.", "structure": {"cell": {"a": 6.801, "b": 3.697, "c": 8.975}, "sites": [["Hf", "4c", 0.2262, 0.25, 0.1618], ["As", "4c", 0.0816, 0.25, 0.8522], ["As", "4c", 0.1183, 0.25, 0.4579]], "relaxed_in": "r²SCAN", "starting_structure": "a calculated one from the Materials Project"}, "values": {"plasma_frequency_eV": 1.55, "rms_fermi_velocity_1e5_m_per_s": 4.41, "resistivity_times_mean_free_path_1e-16_ohm_m2": 99.8, "lowest_plasma_frequency_eV": 1.1, "highest_plasma_frequency_eV": 1.81, "resistivity_times_mean_free_path_along_best_axis_1e-16_ohm_m2": 66.2, "resistivity_times_mean_free_path_along_worst_axis_1e-16_ohm_m2": 174}, "ground_state": {"method": "r²SCAN", "program": "dft", "energy_above_hull_meV_per_atom": 0, "magnetic_order": "none"}, "notes_on_the_results": {"notes": ["The plasma frequency is 1.81 eV along a, 1.66 along b and 1.10 along c, with a root mean square of 1.55. On their own k-mesh, these sums have 0.089 states per eV and atom at the Fermi level.", "The resistivity times λ is 66.2 × 10⁻¹⁶ Ω m² along a, 109 along b and 174 along c, with a harmonic mean of 99.8.", "The remaining notes are on the crystal's structure and ground state.", "Learned potentials relaxed some other structures of this formula and put them higher, and DFT didn't calculate them, so one may still be lower."]}, "run_times": {"this_property": ["r²SCAN single point with band energies, 7 runs (12 atoms, 192 k-points): from 12 s (bands at 69 k-points) to 47 s (bands at 1,079 k-points) on 16 vCPUs (AMD EPYC), summing to 2.8 min.", "BoltzTraP2, band interpolation and Boltzmann transport, 4 runs (12 atoms): from 2 s (4 bands, 69 irreducible k-points) to 8 s (6 bands, 1,079 irreducible k-points) on 4 vCPUs (AMD EPYC), summing to 18 s.", "Together these used 46 vCPU-minutes."]}}